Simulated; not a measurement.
{"formula": "MgPt5Sb", "space_group": "P4/mmm", "property": "relaxed structure and formation energy", "method": {"name": "r²SCAN", "program": "our DFT code", "known_error": "On alloys and other crystals with few anions or none in our tests, it missed measured formation enthalpies by 0.05 eV per atom and volumes by 1.5% on average. Its competing phases and elements may have used any of our builds. Put on one zero, their energies agreed within 0.13 meV per atom in nine of ten, but about one magnetic run in fifty ended in another state."}, "notes": ["A learned potential took the relaxation's first steps, and DFT finished it. No distortion of lower symmetry was looked for, except any that an order of spins or orbitals brings, so the crystal may be unstable against one.", "The values with spin–orbit coupling rest on a further run, with no atom moved. All the others leave it out. In our tests on six compounds, our DFT code and VASP differed by 0.01 eV per atom on average in the coupling's effect on the formation energy.", "The hull is built from a list of measured and predicted phases of these elements, in the same method. Most of those were relaxed by a learned potential and then loosely by DFT, which in a few left the potential's cell as it was.", "In our tests the cohesive energies of 22 transition metals missed by 0.4 eV per atom on average, and a compound carries its elements' errors in proportion.", "The states at the Fermi level are averaged over about 0.1 eV.", "A label such as Pt1 counts that element's sites, in the structure's order.", "The formation energy is relative to hcp Mg, fcc Pt and rhombohedral Sb.", "Our list of phases has no other structure of this formula, so none was compared."], "structure": {"cell": {"a": 3.955, "c": 7.584}, "sites": [["Mg", "1a", 0, 0, 0], ["Pt", "1c", 0.5, 0.5, 0], ["Pt", "4i", 0, 0.5, 0.2595], ["Sb", "1d", 0.5, 0.5, 0.5]], "relaxed_in": "r²SCAN", "before_relaxation": {"source": "a calculated one from the Alexandria database", "space_group": "P4/mmm", "cell": {"a": 3.991, "c": 7.625}, "sites": [["Mg", "1a", 0, 0, 0], ["Pt", "1c", 0.5, 0.5, 0], ["Pt", "4i", 0, 0.5, 0.2598], ["Sb", "1d", 0.5, 0.5, 0.5]]}}, "values": {"formation_energy_eV_per_atom": -0.535, "energy_above_hull_meV_per_atom": 0, "cohesive_energy_eV_per_atom": 5.2, "band_gap_eV": 0.0, "states_at_fermi_level_per_eV_per_atom": 0.43, "unenhanced_sommerfeld_coefficient_mJ_per_K2_per_mol_of_atoms": 1.02, "density_g_per_cm3": 15.7, "volume_Å3_per_atom": 16.94, "magnetic_order": "none", "formation_energy_with_spin_orbit_eV_per_atom": -0.493, "band_gap_with_spin_orbit_eV": 0.0, "states_at_fermi_level_with_spin_orbit_per_eV_per_atom": 0.46, "dimensions_of_bonding": 3, "is_polar": false, "nearest_neighbours_Å": {"Pt–Sb": 2.69, "Mg–Pt": 2.79, "Pt–Pt": 2.79}, "neighbours": {"Mg": "12 Pt (8 at 2.79 and 4 at 2.80 Å) [cuboctahedron]", "Pt1": "8 Pt at 2.79 Å and 4 Mg at 2.80 Å [cuboctahedron]", "Pt2": "2 Sb at 2.69 Å, 2 Mg at 2.79 Å and 6 Pt (2 at 2.79 and 4 at 2.80 Å)", "Sb": "8 Pt at 2.69 Å [distorted cube]"}, "shortest_distances_of_other_pairs_Å": {"Mg–Mg": 3.95, "Sb–Sb": 3.95}, "lowest_mixture_of_other_formulas": [{"formula": "Mg2Pt8Sb", "space_group": "P4/mmm", "share_of_atoms": 0.786, "formation_energy_eV_per_atom": -0.564, "structure_is_by_analogy": true}, {"formula": "Pt5Sb2", "space_group": "Cmcm", "share_of_atoms": 0.125, "formation_energy_eV_per_atom": -0.302, "structure_is_by_analogy": true}, {"formula": "Pt3Sb2", "space_group": "R32", "share_of_atoms": 0.089, "formation_energy_eV_per_atom": -0.387, "structure_is_from": "our own calculations"}], "energy_above_that_mixture_meV_per_atom": -20}, "notes_on_the_results": {"notes": ["The relaxed crystal is itself among the listed phases, one built by analogy with a form of MgPt₅As.", "No lower state came from starting with parallel spins."]}, "run_times": {"relaxation_and_ground_state": ["The learned potential PET-MAD, first guess at the structure, which DFT may not use (7 atoms): 21 s on 4 vCPUs (Intel Xeon).", "Our DFT code, r²SCAN single point, 5 runs (7 atoms): from 6 s (294 k-points, light settings) to 14 s (810 k-points) on 4 vCPUs (AMD EPYC), summing to 49 s.", "Our DFT code, r²SCAN relaxation (7 atoms, 300 k-points, 4 steps): 12 s on 4 vCPUs (AMD EPYC).", "Our DFT code, r²SCAN relaxation (7 atoms, 810 k-points, 4 steps): 10 s on 16 vCPUs (AMD EPYC).", "Our DFT code, r²SCAN single point with band energies (7 atoms, 384 k-points, bands at 175 k-points): 13 s on 4 vCPUs (AMD EPYC).", "Our DFT code, r²SCAN single point with density of states (7 atoms, 144 k-points, 1,152-point k-mesh for the density of states): 12 s on 4 vCPUs (AMD EPYC).", "Our DFT code, r²SCAN+SOC single point with density of states (7 atoms, 144 k-points, 1,152-point k-mesh for the density of states): 14 s on 16 vCPUs (AMD EPYC).", "Together these used 14 vCPU-minutes."]}}